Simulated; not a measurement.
{"material": "amorphous SiO₂/largely crystalline HfO₂ with an oxide layer of Ag, at 10.9×10¹⁴ cations/cm²", "family": "thinner and thicker dipole layers between amorphous silica and largely crystalline hafnia", "design": {"dopant": "Ag", "codopant": null, "share": 50, "cations": 12}, "added_cations_1e14_per_cm2": {"Ag": 10.88}, "method": "Learned potentials made this structure. NEP89 quenched the two films, and PET-MAD relaxed them, and then, with every mass set to 25 u, melted the middle of the stack at 5000 K, held it at 3200 K for 4.5 ps, cooled it to 1400 K in 9 ps and then to 100 K, and relaxed it. r²SCAN at 500 eV (PAW, Γ point, dipole correction) then relaxed it for up to 12 steps, towards 0.12 eV/Å. Atoms tagged 0 stayed where the potentials put them, and those tagged 2 moved as one body. The undoped stacks' and crystalline oxides' values were calculated beforehand in the DFT code, with the same PAW files. A threshold shift is the vacuum step of a blank, which is the same stack with a layer of HfO₂, less this stack's. The blank's layer has as many cations as this one. What HSE06 adds to the blank is taken from a blank with eight. No cell was tested for whether bonds still join the silica to the hafnia.", "check_against_measurements": "At this dose the method failed its check. With La, Al and Y, mean shifts from the blank were 0.37 V off, where predicting no shift gives 0.29, though the three came out in the measured order. From the stack with no layer, which wasn't the check's zero, they were 0.20 V off. The measured values were interpolated or scaled from other doses, and the other elements and quantities are unchecked at this one. No measured shift was compared for Ag.", "limits": "There is no silicon channel, gate metal or fixed charge, and the layer was put at the interface by hand. The potentials have no explicit long-range electrostatics. PET-MAD's energies favour large dipoles more than r²SCAN's do, so it probably exaggerates differences between layers. The slab's free faces can set its gap. The melt's height is fixed by an assumed volume for each oxide, which the added thickness mostly repeats.", "note": "This is one small glass. Its step scatters from glass to glass by 0.6 to 1.2 V, depending on the layer, so only the mean of many is a prediction. A state's shares are as the DFT code divides it among the atoms, and another division would give other shares.", "zero_of_the_shifts": "The blank only adds HfO₂ to HfO₂, which should shift nothing, yet its vacuum step lies 0.41 ± 0.05 V from that of the stack with no layer, for an unknown cause. So the zero of these shifts is unsure by about that much, and those from the blank were mostly more negative than the measured ones.", "threshold_shift_of_all_cells_V": {"mean": -1.134, "standard_error": 0.082, "cells": 111, "mean_from_the_stack_with_no_layer": -0.73}, "r2SCAN": {"vacuum_step_hafnia_less_silica_eV": -1.683, "slab_gap_eV": 1.703, "highest_filled_state_shares": {"O": 0.4, "Si": 0.01, "Hf": 0.02, "Ag": 0.57}, "lowest_empty_state_shares": {"O": 0.4, "Si": 0.03, "Hf": 0.03, "Ag": 0.54}, "threshold_shift_V": 0.274, "largest_force_left_eV_per_angstrom": 0.107, "dopants": {"Ag": {"effective_coordination_number": 2.45, "oxygen_bond_angstrom": 2.222, "share_of_its_oxygens_on_Si": 0.69, "share_of_its_oxygens_on_Hf": 0.31}}, "Si_O_Si_bridges": 44, "oxygens_on_one_Si": 8, "O_O_bonds": 0}, "structure_from_the_learned_potentials": {"cell_angstrom": [10.5, 10.5, 30.0], "elements": "O O Si O O O O O O O Si O O O Si Si O O Si Si O O Si Si O O Si O Si Si O Si Si Si Si Si O Si Si O Si O Si O O O O O Si O O O O O O Si O O O O O O O Si O O Si O O O O O Hf O O Hf O O O O O Hf Hf Hf O Hf O O O O Hf O O O Hf O O Hf Hf O O O O O O O Hf O O O Hf Hf Hf O O O O O O O O Hf O O O Hf Hf Hf O Hf O Hf O O Hf O O O O Hf Hf Hf O O Ag O Ag Ag Ag O Ag Ag Ag O O Ag O Ag Ag Ag Ag O", "tags": "010111010010110100001001011111000111000000000101000011110111110111111000211212212211112222212211112211211212211121122121221121121222211211221221111111111111111111", "positions_angstrom": [[8.918, 8.432, 8.593], [2.368, 4.757, 12.551], [9.775, 1.052, 7.36], [7.717, 9.806, 10.318], [0.622, 0.495, 11.35], [5.868, 0.526, 11.56], [4.837, 8.443, 8.191], [8.83, 6.55, 12.869], [6.283, 1.078, 8.807], [0.777, 1.049, 6.772], [6.047, 0.564, 13.205], [5.702, 6.305, 5.763], [10.298, 0.811, 13.865], [4.867, 6.964, 10.219], [7.134, 6.383, 6.635], [1.074, 0.78, 12.896], [3.78, 4.45, 5.508], [2.109, 9.531, 5.648], [1.842, 8.138, 6.489], [5.511, 2.351, 8.162], [7.069, 9.923, 13.807], [2.535, 3.349, 7.462], [4.111, 5.93, 6.159], [8.643, 3.389, 10.608], [6.579, 3.515, 7.939], [0.608, 7.59, 13.365], [0.378, 1.563, 10.179], [3.278, 3.52, 14.674], [7.571, 6.053, 11.951], [8.498, 8.38, 10.155], [4.159, 5.885, 7.783], [8.142, 3.76, 7.661], [2.794, 3.078, 9.031], [3.538, 9.422, 13.623], [1.888, 5.393, 11.128], [10.237, 7.042, 12.155], [8.94, 2.442, 7.06], [2.239, 0.499, 6.346], [9.228, 8.556, 7.003], [8.087, 7.658, 6.233], [5.133, 6.892, 8.626], [8.111, 5.044, 6.636], [3.501, 2.99, 6.197], [4.367, 2.756, 9.23], [4.866, 2.257, 6.687], [2.112, 10.091, 13.287], [2.849, 6.98, 5.84], [1.833, 2.219, 12.969], [3.508, 9.333, 8.521], [3.264, 0.193, 7.627], [6.653, 6.576, 8.177], [2.259, 8.384, 8.058], [7.606, 7.088, 10.658], [9.822, 8.255, 11.104], [2.496, 6.895, 11.009], [3.744, 7.902, 10.968], [0.204, 7.961, 6.546], [2.347, 4.414, 9.911], [7.78, 2.018, 10.686], [7.986, 4.479, 11.598], [4.104, 8.426, 12.451], [3.547, 8.523, 14.967], [8.663, 4.085, 9.172], [6.901, 0.702, 10.314], [3.456, 9.303, 10.14], [10.174, 2.88, 10.872], [1.966, 3.665, 13.717], [1.827, 1.907, 9.552], [0.301, 5.758, 11.276], [9.102, 10.183, 6.751], [2.8, 1.732, 5.415], [9.939, 0.973, 8.98], [10.396, 8.007, 24.159], [5.144, 10.116, 20.9], [1.4, 2.812, 20.01], [6.896, 2.759, 24.161], [1.7, 5.156, 20.98], [1.649, 4.052, 24.533], [3.396, 1.284, 22.771], [3.662, 7.579, 19.364], [10.395, 9.258, 22.575], [3.396, 2.758, 24.159], [5.164, 1.171, 19.433], [0.038, 9.222, 20.312], [10.417, 0.354, 19.036], [8.444, 6.373, 18.954], [8.646, 1.613, 24.585], [3.396, 6.535, 22.773], [6.897, 6.534, 22.773], [8.645, 9.302, 24.533], [8.647, 5.422, 23.06], [8.638, 10.431, 20.893], [10.397, 6.536, 22.769], [1.645, 1.611, 24.583], [1.824, 1.198, 18.792], [8.532, 5.181, 20.907], [0.803, 8.214, 18.713], [10.369, 4.057, 20.488], [3.396, 8.008, 24.16], [5.146, 1.612, 24.585], [1.636, 7.884, 21.007], [10.412, 5.512, 19.077], [10.396, 1.285, 22.772], [1.676, 1.512, 16.945], [3.483, 10.341, 18.838], [5.147, 6.862, 24.585], [5.085, 6.178, 18.784], [6.895, 9.257, 22.576], [10.395, 4.009, 22.579], [6.531, 7.497, 19.391], [7.11, 9.088, 20.464], [8.483, 1.147, 18.896], [6.898, 8.007, 24.16], [8.878, 8.0, 20.139], [6.698, 2.342, 18.923], [5.142, 4.052, 24.534], [8.643, 4.054, 24.535], [3.63, 2.372, 18.905], [6.896, 1.285, 22.773], [5.143, 2.526, 20.91], [8.649, 6.861, 24.585], [5.146, 0.171, 23.06], [6.214, 6.031, 12.786], [1.741, 10.491, 20.86], [3.396, 4.008, 22.575], [3.38, 3.781, 20.389], [6.871, 3.772, 20.411], [1.645, 0.172, 23.058], [5.116, 5.09, 20.778], [5.146, 5.422, 23.061], [5.146, 9.302, 24.533], [8.645, 0.173, 23.06], [6.896, 4.007, 22.577], [6.852, 10.333, 18.925], [3.249, 9.138, 20.529], [1.644, 9.302, 24.531], [6.453, 2.033, 13.723], [6.885, 5.024, 18.814], [3.396, 9.256, 22.576], [10.396, 2.758, 24.161], [1.734, 6.61, 19.435], [1.645, 5.422, 23.061], [1.645, 6.862, 24.585], [8.865, 2.777, 20.09], [3.497, 9.34, 16.907], [8.714, 6.644, 17.047], [9.501, 9.2, 13.824], [10.356, 2.418, 15.875], [9.966, 5.542, 15.656], [5.006, 6.479, 16.871], [5.605, 4.044, 13.534], [5.516, 6.922, 14.672], [8.657, 2.342, 13.616], [0.622, 4.099, 14.514], [8.738, 1.403, 17.021], [3.299, 1.357, 15.526], [3.227, 5.13, 18.87], [7.808, 8.106, 15.759], [2.198, 6.667, 14.572], [7.842, 0.355, 15.513], [3.977, 4.979, 15.91], [4.542, 0.21, 13.81]]}, "structure_after_r2SCAN": {"cell_angstrom": [10.5, 10.5, 30.0], "elements": "O O Si O O O O O O O Si O O O Si Si O O Si Si O O Si Si O O Si O Si Si O Si Si Si Si Si O Si Si O Si O Si O O O O O Si O O O O O O Si O O O O O O O Si O O Si O O O O O Hf O O Hf O O O O O Hf Hf Hf O Hf O O O O Hf O O O Hf O O Hf Hf O O O O O O O Hf O O O Hf Hf Hf O O O O O O O O Hf O O O Hf Hf Hf O Hf O Hf O O Hf O O O O Hf Hf Hf O O Ag O Ag Ag Ag O Ag Ag Ag O O Ag O Ag Ag Ag Ag O", "tags": "010111010010110100001001011111000111000000000101000011110111110111111000211212212211112222212211112211211212211121122121221121121222211211221221111111111111111111", "positions_angstrom": [[8.918, 8.432, 8.593], [2.586, 4.802, 12.403], [9.775, 1.052, 7.36], [7.811, 9.854, 10.314], [0.627, 0.497, 11.337], [5.917, 0.469, 11.562], [4.837, 8.443, 8.191], [8.879, 6.616, 12.876], [6.283, 1.078, 8.807], [0.777, 1.049, 6.772], [6.158, 0.394, 13.203], [5.702, 6.305, 5.763], [10.494, 0.901, 13.896], [4.882, 6.949, 10.218], [7.134, 6.383, 6.635], [1.186, 0.852, 12.826], [3.78, 4.45, 5.508], [2.109, 9.531, 5.648], [1.842, 8.138, 6.489], [5.511, 2.351, 8.162], [7.149, 9.715, 13.734], [2.535, 3.349, 7.462], [4.111, 5.93, 6.159], [8.677, 3.393, 10.603], [6.579, 3.515, 7.939], [0.774, 7.511, 13.321], [0.393, 1.556, 10.161], [3.615, 3.484, 14.437], [7.652, 6.078, 11.927], [8.566, 8.414, 10.167], [4.159, 5.885, 7.783], [8.142, 3.76, 7.661], [2.794, 3.078, 9.031], [3.552, 9.354, 13.569], [1.914, 5.42, 11.056], [10.298, 7.063, 12.148], [8.94, 2.442, 7.06], [2.239, 0.499, 6.346], [9.228, 8.556, 7.003], [8.087, 7.658, 6.233], [5.133, 6.892, 8.626], [8.111, 5.044, 6.636], [3.501, 2.99, 6.197], [4.367, 2.756, 9.23], [4.866, 2.257, 6.687], [2.2, 10.128, 13.18], [2.849, 6.98, 5.84], [1.984, 2.269, 12.803], [3.508, 9.333, 8.521], [3.264, 0.193, 7.627], [6.653, 6.576, 8.177], [2.259, 8.384, 8.058], [7.665, 7.124, 10.654], [9.904, 8.261, 11.087], [2.454, 6.936, 10.849], [3.739, 7.89, 10.918], [0.204, 7.961, 6.546], [2.31, 4.427, 9.836], [7.758, 2.058, 10.699], [8.121, 4.516, 11.605], [4.103, 8.336, 12.42], [3.426, 8.431, 14.884], [8.663, 4.085, 9.172], [6.929, 0.709, 10.31], [3.476, 9.32, 10.136], [10.195, 2.866, 10.858], [2.273, 3.687, 13.564], [1.845, 1.893, 9.545], [0.334, 5.734, 11.312], [9.102, 10.183, 6.751], [2.8, 1.732, 5.415], [9.939, 0.973, 8.98], [10.941, 8.032, 23.852], [5.68, 10.169, 20.602], [1.947, 2.868, 19.771], [7.441, 2.784, 23.854], [2.237, 5.221, 20.675], [2.194, 4.077, 24.226], [3.941, 1.308, 22.464], [4.219, 7.63, 19.099], [10.939, 9.283, 22.268], [3.941, 2.782, 23.852], [5.701, 1.231, 19.138], [0.582, 9.282, 19.996], [10.959, 0.41, 18.742], [8.96, 6.451, 18.642], [9.191, 1.638, 24.278], [3.941, 6.559, 22.466], [7.442, 6.558, 22.466], [9.189, 9.327, 24.226], [9.191, 5.446, 22.753], [9.182, 10.477, 20.596], [10.942, 6.561, 22.462], [2.19, 1.636, 24.276], [2.336, 1.305, 18.506], [9.076, 5.228, 20.611], [1.415, 8.311, 18.386], [10.908, 4.13, 20.175], [3.941, 8.033, 23.853], [5.691, 1.636, 24.278], [2.158, 7.934, 20.694], [10.947, 5.594, 18.768], [10.94, 1.31, 22.465], [2.023, 1.822, 16.747], [3.998, 10.425, 18.567], [5.692, 6.886, 24.278], [5.626, 6.227, 18.5], [7.44, 9.282, 22.269], [10.94, 4.034, 22.272], [7.072, 7.534, 19.135], [7.649, 9.141, 20.156], [9.019, 1.19, 18.599], [7.442, 8.031, 23.853], [9.428, 8.076, 19.802], [7.241, 2.393, 18.636], [5.687, 4.077, 24.226], [9.188, 4.078, 24.228], [4.174, 2.441, 18.611], [7.441, 1.309, 22.466], [5.687, 2.57, 20.614], [9.193, 6.886, 24.278], [5.691, 0.196, 22.753], [6.266, 5.957, 12.694], [2.268, 10.538, 20.581], [3.941, 4.033, 22.268], [3.915, 3.829, 20.091], [7.424, 3.823, 20.098], [2.19, 0.197, 22.751], [5.659, 5.128, 20.484], [5.691, 5.447, 22.754], [5.69, 9.327, 24.226], [9.19, 0.198, 22.753], [7.441, 4.032, 22.27], [7.385, 10.381, 18.634], [3.778, 9.198, 20.226], [2.189, 9.327, 24.224], [6.562, 1.839, 13.791], [7.424, 5.07, 18.509], [3.941, 9.281, 22.269], [10.941, 2.782, 23.854], [2.288, 6.666, 19.125], [2.19, 5.447, 22.754], [2.19, 6.886, 24.278], [9.424, 2.844, 19.759], [3.642, 9.305, 16.76], [9.104, 6.858, 16.769], [10.419, 9.212, 14.375], [10.577, 2.674, 15.712], [10.269, 5.6, 15.506], [5.476, 6.468, 16.609], [5.97, 3.881, 13.372], [5.515, 7.056, 14.411], [8.737, 2.328, 13.583], [1.012, 4.216, 14.436], [9.183, 1.384, 16.721], [3.594, 1.348, 15.371], [3.765, 5.179, 18.587], [8.044, 7.916, 15.132], [2.365, 6.449, 14.559], [8.186, 0.198, 15.326], [4.414, 4.887, 15.718], [4.648, 0.049, 13.807]]}, "run_times": ["melt and quench of 2 cells with the learned potential PET-MAD, 64 runs (162 atoms): 2,714 to 6,648 s each on 4 vCPUs (AMD EPYC, Intel Xeon).", "r²SCAN relaxation, 126 runs (162 atoms): 126 to 1,139 s each on 16 vCPUs (AMD EPYC, Intel Xeon).", "HSE06 single point, 3 runs (162 atoms): 479 to 527 s each on 16 vCPUs (AMD EPYC)."]}